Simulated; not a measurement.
{"formula": "La2Ni3PdSn4", "space_group": "P-4m2", "property": "optical response and colour of a metal", "method": {"name": "r²SCAN", "program": "dft", "known_error": "In our tests on 21 metals, its reflectance near 633 nm missed the measured one by 4 percentage points in the median, but by 19 to 28 in copper, TiN and AuAl₂, and in an earlier test by 38 in VN."}, "notes": ["The spectrum is that of independent particles, without local fields or spin–orbit coupling. The free electrons' damping isn't calculated, but taken as 0.1 eV. The transitions between bands are smeared by 0.1 eV, and their lifetimes, which would smooth peaks and dips, are left out.", "A reflectance is a flat surface's at normal incidence, and the colour is that of its mirror reflection in daylight. They and ε are means over polarisations. The film is free-standing and has that mean ε, and the sunlight is AM1.5G. The sphere is far smaller than the wavelength, and a value for a range is a mean over photon energy. The dip is the lowest clear local minimum from 390 to 750 nm, and its place is only rough.", "r²SCAN misplaces the f levels of La, so the transitions from or to them are unreliable.", "The lowest plasmon is taken as the first energy at which ε₁ rises through zero with an ε₂ under 2, or under 5 if that zero is sharp. The strongest peak of energy loss can lie far higher. Over 8 eV ε₁ often grazes zero, so the plasmon can be many eV wide, and another zero could have counted. Its energy hasn't been tested against measurement."], "structure": {"cell": {"a": 4.511, "c": 10.261}, "sites": [["La", "2g", 0, 0.5, 0.2451], ["Ni", "1a", 0, 0, 0], ["Ni", "2g", 0, 0.5, 0.6224], ["Pd", "1b", 0.5, 0.5, 0], ["Sn", "1c", 0.5, 0.5, 0.5], ["Sn", "1d", 0, 0, 0.5], ["Sn", "2g", 0, 0.5, 0.8681]], "relaxed_in": "r²SCAN", "starting_structure": "a calculated one from the Alexandria database"}, "values": {"unscreened_plasma_energy_of_free_electrons_eV": 4.29, "least_unscreened_plasma_energy_over_polarisations_eV": 3.72, "polarisation_of_plasmon_and_onset": "across c", "lowest_plasmon_eV": 13.4, "interband_onset_eV": null, "reflectance_percent": {"450 nm": 40, "550 nm": 45, "633 nm": 50, "650 nm": 49}, "permittivity_at_633_nm": {"ε1": -1.4, "ε2": 15}, "dip_in_reflectance": {"wavelength_nm": 400, "reflectance_percent": 36}, "interband_ε2": {"0.5 eV": 58, "0.75 eV": 31, "1 eV": 24, "1.25 eV": 17, "1.5 eV": 15, "2 eV": 14, "3 eV": 9.3, "5 eV": 7.5}, "plasmonic_quality_−ε1/ε2_at_633_nm": 0.1, "colour_CIELAB": {"L*": 73, "a*": 2, "b*": 6, "C*": 7}, "sunlight_absorbed_by_an_opaque_piece_percent": 45, "daylight_through_a_10_nm_film_percent": 36, "width_of_hyperbolic_range_eV": 0.0, "absorption_of_a_small_sphere_in_water_um2_per_um3": {"400 to 700 nm": 20, "700 to 1350 nm": 8.0}, "mean_interband_ε2_from_800_to_2500_nm": 26}, "ground_state": {"method": "r²SCAN", "program": "dft", "energy_above_hull_meV_per_atom": 12, "magnetic_order": "none"}, "notes_on_the_results": {"notes": ["The free electrons' plasma energy is 4.29 eV (4.5 across c and 3.7 along c). The plasmon is given for light polarised across c, where the crystal conducts best. That polarisation's ε₁ first rises through zero at 2.44 eV, but with an ε₂ of 11 that is too damped to count as a plasmon. The lowest zero that is sharp, or has little loss, is the plasmon at 13.40 eV.", "Up to 8 eV, the mean ε₂ of the transitions between bands has a local peak of 13 at 3.7 eV. For light polarised across c, the ε₂ of the transitions between bands is already over 1 at 0.3 eV, the lowest energy that is looked at, so no onset is given. A clear window, in which it stays under 1 just above the plasmon, is looked for only where the plasmon lies under 5 eV.", "At 633 nm, by axis, ε is −2.5 + 17i across c and 0.59 + 9.6i along c. Depending on the polarisation, it reflects 54% across c and 40% along c, a contrast of 14 points.", "The absorption of a small sphere of it in water has no strong, clear peak between 0.5 and 5 eV, but rises to 62 μm² per μm³ by 5 eV. The sphere's plasmon needs ε₁ near −3.5 and a small ε₂.", "From 1.89 eV to 2.43 eV, ε₁ is negative for one polarisation and positive for another, and that is the widest of several such stretches. But to count as hyperbolic it has to be larger in size than ε₂ in both, and no such range is 0.05 eV wide. Within that stretch it comes nearest at 2.13 eV, where ε is −3.0 + 13i across c and 2.2 + 9.9i along c."]}, "run_times": {"this_property": ["r²SCAN single point with independent-particle optics (10 atoms, 294 k-points, 147-point k-mesh for the optics, 182 bands, k·p interpolation between the k-points): 2.2 min on 4 vCPUs (AMD EPYC)."]}}